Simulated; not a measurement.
{"formula": "NaIn3S5", "space_group": "Pbam", "property": "relaxed structure and formation energy", "method": {"name": "r²SCAN", "program": "dft", "known_error": "On compounds other than oxides and halides in our tests, it missed measured formation enthalpies by 0.06 eV per atom and volumes by 1.6% on average. Its competing phases and elements may have used any of our builds. Put on one zero, their energies agreed within 0.13 meV per atom in nine of ten, but about one magnetic run in fifty ended in another state."}, "notes": ["A learned potential took the relaxation's first steps, and DFT finished it. No distortion of lower symmetry was looked for, except any that an order of spins or orbitals brings, so the crystal may be unstable against one.", "The hull is built from a list of measured and predicted phases of these elements, in the same method. Most of those were relaxed by a learned potential and then loosely by DFT, which in a few left the potential's cell as it was.", "A label such as In1 counts that element's sites, in the structure's order.", "The formation energy is relative to bcc Na, tetragonal In and orthorhombic S₈.", "The gap in r²SCAN is typically 20 to 30% too narrow, by our tests."], "structure": {"cell": {"a": 12.534, "b": 16.222, "c": 3.813}, "sites": [["Na", "4g", 0.2468, 0.1283, 0], ["In", "2a", 0, 0, 0], ["In", "2d", 0, 0.5, 0.5], ["In", "4g", 0.0361, 0.3012, 0], ["In", "4h", 0.2106, 0.8788, 0.5], ["S", "4g", 0.0776, 0.8425, 0], ["S", "4g", 0.1364, 0.444, 0], ["S", "4h", 0.0854, 0.6407, 0.5], ["S", "4h", 0.1386, 0.0257, 0.5], ["S", "4h", 0.1672, 0.2541, 0.5]], "relaxed_in": "r²SCAN", "before_relaxation": {"source": "a calculated one from the Materials Project", "space_group": "Pbam", "cell": {"a": 12.667, "b": 16.32, "c": 3.852}, "sites": [["Na", "4g", 0.2498, 0.1258, 0], ["In", "2a", 0, 0, 0], ["In", "2d", 0, 0.5, 0.5], ["In", "4g", 0.0397, 0.3021, 0], ["In", "4h", 0.2074, 0.8773, 0.5], ["S", "4g", 0.075, 0.8425, 0], ["S", "4g", 0.1376, 0.445, 0], ["S", "4h", 0.0828, 0.6416, 0.5], ["S", "4h", 0.1386, 0.0248, 0.5], ["S", "4h", 0.1698, 0.2535, 0.5]]}}, "values": {"formation_energy_eV_per_atom": -0.914, "energy_above_hull_meV_per_atom": 3, "cohesive_energy_eV_per_atom": 3.47, "band_gap_eV": 1.77, "gap_is_direct": false, "least_direct_gap_eV": 1.85, "density_g_per_cm3": 4.52, "volume_Å3_per_atom": 21.54, "magnetic_order": "none", "dimensions_of_bonding": 3, "is_polar": false, "nearest_neighbours_Å": {"In–S": 2.52, "Na–S": 2.85}, "neighbours": {"Na": "7 S (6 at 2.85 to 2.97 and 1 at 3.33 Å)", "In1, In2 and In3": "6 S at 2.52 to 2.73 Å [InS₆ octahedron, angles 85 to 95°]", "In4": "6 S at 2.54 to 2.90 Å", "S1": "4 In (2 at 2.60 and 2 at 2.73 Å)", "S2": "5 In (1 at 2.64, 2 at 2.72 and 2 at 2.90 Å) and 1 Na at 3.33 Å", "S3, S4 and S5": "3 In at 2.52 to 2.63 Å and 2 Na at 2.85 to 2.97 Å"}, "shortest_distances_of_other_pairs_Å": {"Na–In": 3.73, "In–In": 3.77, "Na–Na": 3.81}, "lowest_mixture_of_other_formulas": [{"formula": "In2S3", "space_group": "I4_1/amd", "share_of_atoms": 0.556, "formation_energy_eV_per_atom": -0.767, "structure_is_from": "the Materials Project"}, {"formula": "NaInS2", "space_group": "R-3m", "share_of_atoms": 0.444, "formation_energy_eV_per_atom": -1.107, "structure_is_from": "the Materials Project"}], "energy_above_that_mixture_meV_per_atom": 3}, "notes_on_the_results": {"notes": ["Through its 7 S, Na shares faces with 2 Na, edges with 7 In, and corners with 9 In. Through its 6 S, each In shares edges with 2 to 4 Na and 6 to 8 In, and corners with 0 to 5 Na and 2 to 4 In (In–S–In 122 to 176°).", "Learned potentials relaxed some other structures of this formula and put them higher, and DFT didn't calculate them, so one may still be lower. The nearest is in space group P2/m, and is estimated to lie about 55 meV per atom higher.", "The relaxed crystal is itself among the listed phases, one from the Materials Project, and the Materials Project or the COD lists a sample in its space group.", "No moments survive from a start with parallel spins.", "The band gap is indirect, from a point near k = (0, 0.38, 0.17) to Γ. The least direct gap lies at Γ. Here k is in the reciprocal axes of the conventional cell."]}, "run_times": {"relaxation_and_ground_state": ["The learned potential PET-MAD, first guess at the structure, which DFT may not use (36 atoms): 17 s on 4 vCPUs (AMD EPYC).", "r²SCAN single point (36 atoms, 12 k-points, spin-polarised): 43 s on 4 vCPUs (AMD EPYC).", "r²SCAN single point (36 atoms, 60 k-points): 14 s on 16 vCPUs (AMD EPYC).", "r²SCAN relaxation (36 atoms, 12 k-points, 6 steps): 15 s on 16 vCPUs (AMD EPYC).", "r²SCAN single point with band energies, 4 runs (36 atoms, 12 k-points): from 10 s (bands at 10 k-points) to 26 s (bands at 46 k-points) on 16 vCPUs (AMD EPYC), summing to 81 s.", "Together these used 33 vCPU-minutes."]}}